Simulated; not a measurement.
{"formula": "Cs3Ag2CdCl9", "space_group": "P-3m1", "property": "optical response and colour of a metal", "method": {"name": "r²SCAN+rVV10", "program": "dft", "known_error": "In our tests on 21 metals, its reflectance near 633 nm missed the measured one by 4 percentage points in the median, but by 19 to 28 in copper, TiN and AuAl₂, and in an earlier test by 38 in VN."}, "notes": ["The spectrum is that of independent particles, without local fields or spin–orbit coupling. The free electrons' damping isn't calculated, but taken as 0.1 eV. The transitions between bands are smeared by 0.1 eV, and their lifetimes, which would smooth peaks and dips, are left out.", "A reflectance is a flat surface's at normal incidence, and the colour is that of its mirror reflection in daylight. They and ε are means over polarisations. The film is free-standing and has that mean ε, and the sunlight is AM1.5G. The sphere is far smaller than the wavelength, and a value for a range is a mean over photon energy. The dip is the lowest clear local minimum from 390 to 750 nm, and its place is only rough.", "The lowest plasmon is taken as the first energy at which ε₁ rises through zero with an ε₂ under 2, or under 5 if that zero is sharp. The strongest peak of energy loss can lie far higher."], "caution": "The crystal's structure or ground state is in some doubt; see the notes after the results.", "structure": {"cell": {"a": 7.271, "c": 8.913}, "sites": [["Cs", "1a", 0, 0, 0], ["Cs", "2d", "1/3", "2/3", 0.3349], ["Ag", "2d", "1/3", "2/3", 0.8392], ["Cd", "1b", 0, 0, 0.5], ["Cl", "3e", 0.5, 0, 0], ["Cl", "6i", 0.1675, 0.8325, 0.6692]], "relaxed_in": "r²SCAN+rVV10", "starting_structure": "a calculated one from the Alexandria database"}, "values": {"unscreened_plasma_energy_of_free_electrons_eV": 1.65, "least_unscreened_plasma_energy_over_polarisations_eV": 1.41, "polarisation_of_plasmon_and_onset": "across c", "lowest_plasmon_eV": 1.76, "interband_onset_eV": null, "width_of_clear_window_above_plasmon_eV": 3.47, "reflectance_percent": {"450 nm": 3, "550 nm": 2, "633 nm": 6, "650 nm": 6}, "permittivity_at_633_nm": {"ε1": 0.79, "ε2": 1.1}, "dip_in_reflectance": {"wavelength_nm": 520, "reflectance_percent": 1}, "interband_ε2": {"0.5 eV": 18, "0.75 eV": 13, "1 eV": 4.8, "1.25 eV": 2.6, "1.5 eV": 1.9, "2 eV": 1.1, "3 eV": 0.06, "5 eV": 1.1}, "colour_CIELAB": {"L*": 22, "a*": 21, "b*": 8, "C*": 22}, "sunlight_absorbed_by_an_opaque_piece_percent": 70, "daylight_through_a_10_nm_film_percent": 93, "width_of_hyperbolic_range_eV": 0.0, "absorption_of_a_small_sphere_in_water_um2_per_um3": {"400 to 700 nm": 5.2, "700 to 1350 nm": 31}, "mean_interband_ε2_from_800_to_2500_nm": 6.7}, "ground_state": {"method": "r²SCAN+rVV10", "program": "dft", "energy_above_hull_meV_per_atom": 19, "magnetic_order": "none"}, "notes_on_the_results": {"notes": ["The free electrons' plasma energy is 1.65 eV (1.8 across c and 1.4 along c). The plasmon is given for light polarised across c, where the crystal conducts best. With the transitions between bands, the lowest plasmon lies at 1.76 eV, where that polarisation's ε₁ rises through zero and ε₂, with the free electrons' part, is 0.72. By axis, the lowest plasmons are: 1.76 eV across c and 1.77 eV (a zero at 0.51 eV is too damped) along c.", "Up to 8 eV, the mean ε₂ of the transitions between bands has a local peak of 1.2 at 5.2 eV. For light polarised across c, the ε₂ of the transitions between bands is already over 1 at 0.3 eV, the lowest energy that is looked at, so no onset is given. But it falls under 1 higher up. Counting only energies below 5 eV, it stays there longest from 1.58 eV, and that stretch ends at 5.23 eV. It stays under 1 from the plasmon up to 5.23 eV, which is a clear window of 3.47 eV.", "Between 0.5 and 5 eV, a small sphere of it in water absorbs with its most prominent peak at 1.19 eV, where its cross-section for each volume is 52 μm² per μm³ and ε is −3.3 + 2.0i for the polarisation that absorbs most. The sphere's plasmon needs ε₁ near −3.5 and a small ε₂.", "From 0.52 eV to 0.74 eV, ε₁ is negative for one polarisation and positive for another. But to count as hyperbolic it has to be larger in size than ε₂ in both, and no such range is 0.05 eV wide. Within that stretch it comes nearest at 0.60 eV, where ε is −17 + 14i across c and 8.1 + 11i along c.", "The remaining notes are on the crystal's structure and ground state.", "The ground state's Fermi level lies about 0.5 eV below a gap of about 2.4 eV, with 2 holes between them for every 15 atoms.", "By the formula's charges, there are holes on its Ag or its anions, which r²SCAN+rVV10 may spread too far. So the real crystal may have moments or a gap, as most other salts with such holes do in our calculations."]}, "run_times": {"this_property": ["r²SCAN+rVV10 single point with independent-particle optics (15 atoms, 144 k-points, 187 bands, k·p interpolation between the k-points): 42 s on 16 vCPUs (Intel Xeon)."]}}